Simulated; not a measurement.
{"series": "Capture at the levels of Au_Zn in wurtzite ZnO", "what_changes": "the charge", "about": "These values are gathered from the members' own records, and the series may have further members that aren't given here. A pair of members is compared in the methods that have both. The methods disagree on it if two put it in opposite orders, each by more than any stated margin, and it's otherwise too close to tell if one is within that margin. Signs are counted likewise. A percentage is null where the mean size is within the margin. Agreement between methods doesn't show that they're right.", "quantities": [{"quantity": "the level above the valence band, in eV", "methods_and_checks": ["DFT, in supercells of 120 to 224 sites, with the screened hybrid HSE06, r²SCAN with 1/ε∞ of exact exchange (DD-r²SCAN), the middle-range hybrid HISS and plain r²SCAN. Each has its own band edges and its own curves, along the line between the two charges' minima. A small v is a vacancy. HSE06's levels passed their lab check, missing 55 measured ones, mostly in Si, Ge and GaN, by 0.13 eV on average (10% of the gap), while HISS's and r²SCAN's failed it. HSE06's differences within a host missed by 0.14 eV, nearly their own mean size, its only three in oxides were about 0.4 eV too shallow, and no gate oxide or silicon nitride was checked."], "members": [{"member": "(+2/+1)", "note": "It's outside the gap in r²SCAN.", "HSE06": 0.09, "DD-r²SCAN": 0.49, "HISS": 0.43, "r²SCAN": -0.41}, {"member": "(+1/0)", "note": "Its own record has further notes.", "HSE06": 1.01, "DD-r²SCAN": 1.33, "HISS": 1.48, "r²SCAN": 0.05}, {"member": "(0/-1)", "HSE06": 1.55, "DD-r²SCAN": 1.93, "HISS": 2.04, "r²SCAN": 0.74}], "agreement": {"margin": 0.03, "all methods": {"on_each_pair's_order": {"agree": 3, "disagree": 0}}, "DD-r²SCAN against HSE06": {"on_each_member's_sign": {"agree": 3, "disagree": 0}, "on_each_pair's_order": {"agree": 3, "disagree": 0}, "mean_difference": 0.367, "mean_absolute_difference_as_percent_of_the_mean_size": 41.5, "mean_absolute_difference_in_changes_between_members_as_percent_of_their_mean_size": 5.5}, "HISS against HSE06": {"on_each_member's_sign": {"agree": 3, "disagree": 0}, "on_each_pair's_order": {"agree": 3, "disagree": 0}, "mean_difference": 0.433, "mean_absolute_difference_as_percent_of_the_mean_size": 49.1, "mean_absolute_difference_in_changes_between_members_as_percent_of_their_mean_size": 10.3}, "r²SCAN against HSE06": {"on_each_pair's_order": {"agree": 3, "disagree": 0}, "mean_difference": -0.757, "mean_absolute_difference_as_percent_of_the_mean_size": 85.7, "mean_absolute_difference_in_changes_between_members_as_percent_of_their_mean_size": 31.5}}}, {"quantity": "the mean of the two charges' relaxation energies, in eV", "methods_and_checks": ["DFT, in supercells of 120 to 224 sites, with the screened hybrid HSE06, r²SCAN with 1/ε∞ of exact exchange (DD-r²SCAN), the middle-range hybrid HISS and plain r²SCAN. Each has its own band edges and its own curves, along the line between the two charges' minima. A small v is a vacancy. These missed their lab check: 20 in HSE06, mostly in GaN, were too large by 0.17 eV on average (53% of their mean), as an offset and not a factor, though changes within a host were good to 28%."], "members": [{"member": "(+2/+1)", "note": "r²SCAN's rests on an extended curve.", "HSE06": 0.62, "DD-r²SCAN": 0.68, "HISS": 0.78, "r²SCAN": 0.28}, {"member": "(+1/0)", "note": "Its own record has further notes. r²SCAN's rests on an extended curve.", "HSE06": 1.54, "DD-r²SCAN": 1.62, "HISS": 1.81, "r²SCAN": 1.13}, {"member": "(0/-1)", "HSE06": 0.83, "DD-r²SCAN": 0.93, "HISS": 1.04, "r²SCAN": 0.57}], "agreement": {"margin": 0.03, "all methods": {"on_each_member's_sign": {"agree": 3, "disagree": 0}, "on_each_pair's_order": {"agree": 3, "disagree": 0}}, "DD-r²SCAN against HSE06": {"on_each_member's_sign": {"agree": 3, "disagree": 0}, "on_each_pair's_order": {"agree": 3, "disagree": 0}, "mean_difference": 0.08, "mean_absolute_difference_as_percent_of_the_mean_size": 8.0, "mean_absolute_difference_in_changes_between_members_as_percent_of_their_mean_size": 4.3}, "HISS against HSE06": {"on_each_member's_sign": {"agree": 3, "disagree": 0}, "on_each_pair's_order": {"agree": 3, "disagree": 0}, "mean_difference": 0.213, "mean_absolute_difference_as_percent_of_the_mean_size": 21.4, "mean_absolute_difference_in_changes_between_members_as_percent_of_their_mean_size": 12.0}, "r²SCAN against HSE06": {"on_each_member's_sign": {"agree": 3, "disagree": 0}, "on_each_pair's_order": {"agree": 3, "disagree": 0}, "mean_difference": -0.337, "mean_absolute_difference_as_percent_of_the_mean_size": 33.8, "mean_absolute_difference_in_changes_between_members_as_percent_of_their_mean_size": 16.3}}}, {"quantity": "the classical barrier to capturing an electron, in eV, where the level is in the gap and the curves give one under 2.5", "methods_and_checks": ["DFT, in supercells of 120 to 224 sites, with the screened hybrid HSE06, r²SCAN with 1/ε∞ of exact exchange (DD-r²SCAN), the middle-range hybrid HISS and plain r²SCAN. Each has its own band edges and its own curves, along the line between the two charges' minima. A small v is a vacancy. These missed their lab check: half of 16 in HSE06 were 0.12 to 2.3 eV where the measured activation energy is under 0.09, so a high one doesn't show that the real capture is slow."], "members": [{"member": "(+2/+1)"}, {"member": "(+1/0)", "note": "Its own record has further notes.", "HSE06": 0.06, "DD-r²SCAN": 0.0, "HISS": 0.0}, {"member": "(0/-1)", "HSE06": 0.0, "DD-r²SCAN": 0.05, "HISS": 0.03, "r²SCAN": 0.0}]}, {"quantity": "the classical barrier to capturing a hole, in eV, where the level is in the gap and the curves give one under 2.5", "methods_and_checks": ["DFT, in supercells of 120 to 224 sites, with the screened hybrid HSE06, r²SCAN with 1/ε∞ of exact exchange (DD-r²SCAN), the middle-range hybrid HISS and plain r²SCAN. Each has its own band edges and its own curves, along the line between the two charges' minima. A small v is a vacancy. These missed their lab check: half of 16 in HSE06 were 0.12 to 2.3 eV where the measured activation energy is under 0.09, so a high one doesn't show that the real capture is slow."], "members": [{"member": "(+2/+1)", "DD-r²SCAN": 0.01, "HISS": 0.03}, {"member": "(+1/0)", "note": "Its own record has further notes. r²SCAN's rests on an extended curve.", "HSE06": 0.01, "DD-r²SCAN": 0.01, "HISS": 0.0}, {"member": "(0/-1)", "note": "HSE06's, DD-r²SCAN's, HISS's and r²SCAN's rest on an extended curve.", "r²SCAN": 0.03}]}]}